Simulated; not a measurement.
{"formula": "Cs2PdI3Br", "space_group": "Amm2", "property": "spin–orbit splittings at the band edges", "method": {"name": "r²SCAN with spin–orbit coupling", "program": "dft", "known_error": "In our tests on 11 semiconductors with no atom heavier than tellurium, r²SCAN's split-off energies were typically 5% under the measured ones (in Carrier and Wei, arXiv:cond-mat/0403409), while its gaps are usually too narrow, and its spin splittings have had only one test against measurement (Sakano et al., arXiv:1205.3005)."}, "notes": ["The bands, and so the gap, were made self-consistent with spin–orbit coupling, with no atom moved.", "Coordinates of k are in the reciprocal axes of the conventional cell.", "The remaining notes are on the crystal's structure and ground state.", "In our tests on compounds of Rh, Ir, Pd, Pt or Au with oxygen or a halogen, the gap in r²SCAN+rVV10 was typically 30 to 50% narrower than HSE06's, which may itself be too wide.", "With spin–orbit coupling a gap in r²SCAN+rVV10 is usually too narrow, so it needn't be nearer the real one than the gap without."], "structure": {"cell": {"a": 5.004, "b": 11.007, "c": 11.812}, "sites": [["Cs", "4d", 0, 0.2348, 0], ["Pd", "2b", 0.5, 0, 0.2501], ["I", "2b", 0.5, 0, 0.4712], ["I", "4e", 0.5, 0.2402, 0.2497], ["Br", "2b", 0.5, 0, 0.0387]], "relaxed_in": "r²SCAN+rVV10", "starting_structure": "a calculated one from the Open Quantum Materials Database"}, "values": {"r²SCAN_gap_without_the_coupling_eV": 1.29, "r²SCAN_gap_with_the_coupling_eV": 1.17, "valence_top_at": "zone-boundary point k = (0.5, 0, 0)", "conduction_bottom_at": "zone-boundary point k = (0, 0, 1)", "valence_spin_splitting_meV": 0, "valence_spin_splitting_coefficient_α_eV_Å": 0.11, "conduction_spin_splitting_meV": 0, "conduction_spin_splitting_coefficient_α_eV_Å": "under 0.05"}, "ground_state": {"method": "r²SCAN+rVV10", "program": "dft", "energy_above_hull_meV_per_atom": 43, "magnetic_order": "none"}, "notes_on_the_results": {"notes": ["Without the coupling, neither edge is a threefold level that lies clear of the other bands, so no split-off energy is given.", "Spins at the valence edge: the band's two branches lie within 1 meV of each other. Near the zone-boundary point k = (0.5, 0, 0) they part by 2αk, with a linear coefficient α of 0.11 eV Å along [0 1 0] and next to nothing across it. The spins keep mostly to one axis, along [1 0 0]. Their component along it makes up 97% of their squared length, with each direction of k weighted by its splitting squared. Rashba's pattern makes up 68% of the spins' squared length, with the same weights.", "Spins at the conduction edge: the band's two branches lie within 1 meV of each other. Near the zone-boundary point k = (0, 0, 1) they have no splitting that is linear in k, or one with a coefficient under 0.05 eV Å. The fit gives about 0.007, which is too small to be resolved here."]}, "run_times": {"this_property": ["r²SCAN single point, 2 runs (7 atoms): 12 s (24 k-points) and 32 s (128 k-points) on 4 vCPUs (Intel Xeon).", "r²SCAN single point with band energies, 2 runs (7 atoms, 24 k-points): 26 s (bands at 16 k-points) and 47 s (bands at 58 k-points) on 4 vCPUs (Intel Xeon).", "r²SCAN+SOC single point with band energies (7 atoms, 24 k-points, with a search for the band edges over many further k-points): 21 s on 16 vCPUs (AMD EPYC).", "Together these used 13 vCPU-minutes."]}}